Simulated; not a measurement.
{"formula": "Y3Au2Zn9", "space_group": "Immm", "property": "plasma frequency and Fermi velocity", "method": {"name": "r²SCAN", "program": "The DFT code and BoltzTraP2 26.3.1", "known_error": "In our tests on 28 metals, its plasma frequencies missed the measured ones by 13% in the median and were mostly too high, most of all in the magnets Fe and FeSn, at 1.7 and 2.6 times the measured."}, "notes": ["BoltzTraP2 interpolated the bands from 967 irreducible k-points. The sums over the Fermi surface are at 300 K, without spin–orbit coupling. The plasma frequency is Drude's, unscreened. All electrons are taken to have one mean free path λ, which isn't calculated. Correlations that make electrons heavier are left out."], "structure": {"cell": {"a": 4.322, "b": 8.833, "c": 13.04}, "sites": [["Y", "2a", 0, 0, 0], ["Y", "4i", 0, 0, 0.3017], ["Au", "4h", 0, 0.1988, 0.5], ["Zn", "2d", 0.5, 0, 0.5], ["Zn", "8l", 0, 0.2787, 0.1356], ["Zn", "8l", 0, 0.3611, 0.3314]], "relaxed_in": "r²SCAN", "starting_structure": "a calculated one from the Alexandria database"}, "values": {"plasma_frequency_eV": 3.75, "rms_fermi_velocity_1e5_m_per_s": 4.93, "resistivity_times_mean_free_path_1e-16_ohm_m2": 19.4, "lowest_plasma_frequency_eV": 3.13, "highest_plasma_frequency_eV": 4.75, "resistivity_times_mean_free_path_along_best_axis_1e-16_ohm_m2": 13.2, "resistivity_times_mean_free_path_along_worst_axis_1e-16_ohm_m2": 25.9}, "ground_state": {"method": "r²SCAN", "program": "dft", "energy_above_hull_meV_per_atom": 28, "magnetic_order": "none"}, "notes_on_the_results": {"notes": ["The plasma frequency is 4.75 eV along a, 3.14 along b and 3.13 along c, with a root mean square of 3.75. On their own k-mesh, these sums have 0.39 states per eV and atom at the Fermi level.", "The resistivity times λ is 13.2 × 10⁻¹⁶ Ω m² along a, 24.9 along c and 25.9 along b, with a harmonic mean of 19.4."]}, "run_times": {"this_property": ["r²SCAN single point with band energies, 7 runs (14 atoms, 189 k-points): from 11 s (bands at 60 k-points) to 42 s (bands at 967 k-points) on 16 vCPUs (AMD EPYC), summing to 3.0 min.", "BoltzTraP2, band interpolation and Boltzmann transport, 4 runs (14 atoms, 8 bands): from 4 s (60 irreducible k-points) to 10 s (967 irreducible k-points) on 4 vCPUs, summing to 25 s.", "Together these used 49 vCPU-minutes."]}}